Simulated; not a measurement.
{"material": "amorphous Si₅₆B₃₈Ca₆ oxide", "nominal_atomic_percent": {"B": 13.82, "Ca": 2.18, "O": 63.64, "Si": 20.36}, "how_its_cells_were_made": "The learned potential PET-MAD-S 1.6 cooled 6 melts of about 101 atoms (starting temperature 3800 to 4500 K) at 100 to 120 K/ps, with its pressure corrected to DFT's, to 45% of their starting temperature, and then to 300 K in a few ps. VASP, in r²SCAN+rVV10 without spin, then relaxed each glass's atoms and volume at 0 K. Springs kept the hot anions from pairing. So fast a quench leaves more disorder than a real glass has, and the composition may really crystallise or unmix.", "cell": "Number 2 of 6. One cell's values scatter about the glass's.", "atoms_in_the_cell": {"B": 14, "Ca": 2, "O": 65, "Si": 21}, "structure": {"method": "A learned potential's quench, last relaxed in r²SCAN+rVV10 by our DFT code.", "cubic_cell_side_angstrom": 11.319, "positions_angstrom": {"B": [[10.01, 10.79, 7.21], [8.05, 9.35, 6.58], [9.98, 8.02, 6.08], [6.87, 3.72, 0.5], [0.41, 6.49, 8.98], [3.71, 5.4, 11.31], [9.58, 7.18, 0.65], [3.11, 9.71, 7.96], [7.92, 5.8, 10.66], [4.48, 9.88, 1.41], [7.66, 2.16, 7.83], [9.44, 9.5, 1.81], [0.24, 3.45, 5.55], [3.66, 7.73, 6.84]], "Ca": [[6.9, 4.12, 4.93], [9.04, 1.09, 5.24]], "O": [[3.07, 3.57, 3.18], [5.16, 8.66, 4.33], [3.21, 1.33, 4.61], [8.73, 8.15, 6.6], [4.79, 2.58, 6.28], [8.15, 3.27, 8.56], [1.28, 9.7, 3.82], [5.16, 0.65, 10.45], [1.22, 1.71, 2.98], [0.32, 10.25, 10.33], [3.65, 10.07, 2.49], [8.66, 10.55, 6.75], [0.18, 1.25, 0.38], [8.64, 6.91, 11.02], [3.62, 9.1, 6.83], [8.63, 5.22, 6.89], [7.5, 4.92, 0.3], [8.32, 10.17, 1.48], [10.59, 3.07, 2.0], [1.77, 9.71, 8.16], [7.55, 5.7, 9.34], [5.8, 9.68, 1.61], [3.99, 9.85, 0.13], [11.01, 7.52, 3.43], [5.21, 11.27, 5.4], [10.25, 5.08, 3.57], [10.56, 5.88, 8.57], [1.9, 8.21, 1.82], [1.36, 10.66, 1.37], [10.57, 0.56, 6.78], [1.53, 5.71, 9.01], [6.69, 0.8, 1.92], [7.1, 10.38, 3.87], [5.93, 6.01, 4.41], [6.65, 2.78, 10.86], [5.66, 2.16, 3.94], [4.14, 4.36, 0.76], [7.03, 1.23, 8.66], [3.83, 6.96, 5.75], [3.48, 7.16, 8.08], [10.64, 6.83, 6.17], [3.72, 6.81, 3.13], [10.46, 9.78, 8.06], [3.5, 4.52, 7.61], [0.41, 7.81, 9.33], [6.15, 4.54, 7.35], [10.65, 2.81, 4.73], [9.87, 8.46, 1.05], [7.65, 2.18, 6.5], [4.92, 2.74, 8.91], [1.32, 5.75, 2.46], [8.42, 3.01, 3.68], [2.48, 0.45, 10.54], [10.56, 9.07, 5.4], [10.12, 9.91, 2.94], [6.72, 9.31, 6.29], [10.32, 6.17, 1.2], [1.87, 3.08, 0.91], [1.56, 3.24, 5.29], [3.98, 5.4, 9.98], [6.51, 3.44, 1.8], [3.96, 10.34, 8.82], [3.05, 6.43, 0.55], [11.15, 4.3, 6.52], [4.32, 1.95, 1.64]], "Si": [[3.11, 5.71, 8.65], [4.74, 1.45, 5.11], [0.41, 9.39, 8.96], [6.97, 10.57, 2.25], [4.81, 3.59, 7.55], [11.07, 6.13, 2.65], [9.89, 3.5, 3.42], [5.98, 1.83, 9.74], [0.6, 2.27, 1.56], [3.33, 3.25, 1.6], [7.62, 4.71, 8.09], [2.08, 9.69, 2.4], [10.23, 5.52, 7.03], [2.54, 6.76, 2.06], [5.81, 2.07, 2.3], [4.76, 7.06, 4.39], [2.22, 2.46, 4.04], [3.89, 10.99, 10.3], [1.09, 11.3, 11.25], [11.12, 9.04, 3.89], [5.96, 9.88, 4.99]]}}, "density": {"method": "The volume that VASP's r²SCAN+rVV10 gave after the learned potential's quench.", "known_error": "It was 4% from the measured density (root mean square) in 45 oxide glasses and dense films.", "g_per_cm3": 2.13}, "thermal_conductivity": {"method": "Calculated by the harmonic theory of Allen and Feldman, in r²SCAN+rVV10 without spin, by our plane-wave PAW DFT code. That relaxed the cell's atoms again at its volume, to 0.003 eV/Å, and found its force constants by perturbation theory, at 500 eV and Γ. They were interpolated to 4×4×4 wavevectors, with the long-ranged forces of the Born charges. A mode's diffusivity sums its couplings to the others by the heat flux, and we gave that sum's delta function a Gaussian's standard deviation of 1.6 meV, which is four spacings of the lower half of the modes. The modes have Bose–Einstein statistics, and the structure is frozen at every temperature. Anharmonicity, the long free paths of sound waves, any electrons' heat and a film's interfaces are left out.", "known_error": "It usually reads low, and it failed its check on films. For about 55 bulk oxide glasses at room temperature, it gave a median 0.8 of the measured value, and 0.65 to 1.1 for eight in ten. About a quarter of those were measured as diffusivities, which we multiplied by our own heat capacities. For 19 oxide and nitride films the median was 0.8 too, but that range was 0.5 to 1.6, and it predicted the changes between one laboratory's films no better than assuming none. In–Zn and In–Ga–Zn oxides read 0.45 to 0.75, and no oxide of Hf or Zr could be checked. Other temperatures are nearly unchecked, and the cold values can be much lower still, as Si₃N₄'s was at 100 K.", "at_300_k_w_per_m_k": 0.724, "along_x_y_and_z_at_300_k_w_per_m_k": [0.709, 0.695, 0.767], "by_temperature_w_per_m_k": {"100 K": 0.369, "150 K": 0.502, "200 K": 0.598, "250 K": 0.669, "300 K": 0.724, "400 K": 0.803, "500 K": 0.857, "600 K": 0.894}}, "dielectric_response": {"method": "Perturbation theory in r²SCAN+rVV10 by our DFT code, on a shifted 2×2×2 mesh, with the ions' part from the harmonic modes at Γ. One soft mode can dominate that part in a cell.", "known_error": "These weren't themselves checked against measurements. In 356 oxide cells both constants were a median 2% above those of a method in VASP, whose static constant erred by about 25% against measured oxides. That one was 1.6 to 1.8 times too high for five of nine films with much La or Zr, and only 0.4 to 0.6 of the four highest measured constants, those of Nb₂O₅, SrTa₂O₆, LaLuO₃ and a bismuth borate.", "electronic_dielectric_constant": 2.17, "static_dielectric_constant": 4.06, "mean_born_charges_e": {"B": 2.23, "Ca": 2.3, "O": -1.58, "Si": 3.2}}, "run_times": ["r²SCAN+rVV10 relaxation, perturbation theory with a field and Allen–Feldman sums in our DFT code (102 atoms): 438 s on 16 vCPUs (AMD EPYC)."]}